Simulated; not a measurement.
{"formula": "Y3Mg3PdZn2", "space_group": "P-62m", "property": "Bader charges", "method": {"name": "r²SCAN, with Bader's analysis of the density", "program": "our DFT code", "known_error": "In our tests on over 100 crystals, our DFT code's and VASP's mean charges of an element differed by 0.01 e in the median, and by about 0.3 e at most, in perchlorates, where our DFT code's match a calculation with all the electrons."}, "notes": ["A Bader charge is not an oxidation state: in a salt it's usually smaller, and in an alloy it also counts how the atoms share the space.", "Our own script averages the atoms' charges, and gives any maximum of the density on a bond between two like atoms of a non-metal or metalloid to those atoms.", "Electrons between the atoms, as in an electride, count as an atom's unless the density has a maximum there."], "structure": {"cell": {"a": 7.505, "c": 4.141}, "sites": [["Y", "3f", 0.4094, 0, 0], ["Mg", "3g", 0.7601, 0, 0.5], ["Pd", "1a", 0, 0, 0], ["Zn", "2d", "1/3", "2/3", 0.5]], "relaxed_in": "r²SCAN", "starting_structure": "a calculated one from the Open Quantum Materials Database"}, "values": {"mean_charges_e": {"Y": 1.52, "Mg": 1.28, "Pd": -3.43, "Zn": -2.48}, "mean_basin_volumes_Å3": {"Y": 18.6, "Mg": 8.9, "Pd": 44.3, "Zn": 37.6}}, "ground_state": {"method": "r²SCAN", "program": "our DFT code", "energy_above_hull_meV_per_atom": 13, "magnetic_order": "none"}, "run_times": {"this_property": ["Our DFT code, r²SCAN single point with Bader charges (9 atoms, 588 k-points): 30 s on 4 vCPUs (AMD EPYC)."]}}